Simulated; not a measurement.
{"formula": "Li2MnCl4", "space_group": "Imma", "property": "band gap", "method": {"name": "HSE06, without phonons or spin–orbit coupling", "program": "dft"}, "notes": ["Whether the gap is direct is judged in the zone of the magnetic cell, which is twice as large as the crystal's primitive cell and folds its bands.", "Excitations within a partly filled d shell can absorb light far below this gap.", "The remaining notes are on the crystal's structure and ground state.", "r²SCAN+U can choose the wrong magnetic order, or give one to a crystal that really has none."], "values": {"band_gap_eV": 5.12, "gap_type": "indirect", "least_direct_gap_eV": 5.19, "sizes_of_the_largest_moments_within_atomic_spheres_μB": {"Mn": 4.49}}, "structure": {"cell": {"a": 7.358, "b": 7.492, "c": 10.462}, "sites": [["Li", "4c", 0.25, 0.25, 0.25], ["Li", "4e", 0, 0.25, 0.6398], ["Mn", "4a", 0, 0, 0], ["Cl", "8h", 0, 0.0152, 0.2391], ["Cl", "8i", 0.2399, 0.25, 0.002]], "relaxed_in": "r²SCAN+U (U = 1.7 eV on Mn)", "starting_structure": "a calculated one from the Materials Project"}, "ground_state": {"method": "r²SCAN+U", "program": "dft", "energy_above_hull_meV_per_atom": 0, "band_gap_eV": 4.31, "magnetic_order": "antiferromagnetic"}, "notes_on_the_results": {"on_the_method": {"known_error": "We have no test on such salts of divalent manganese, and in our tests on ten ionic halides without moments, to which it gave 4 to 6 eV, HSE06 was 1.1 to 2.6 eV narrower than the measured band gap."}}, "run_times": {"this_property": ["HSE06 single point with band energies (28 atoms, 8 k-points, bands at 6 k-points, spin-polarised): 41 s on 16 vCPUs (AMD EPYC)."]}}